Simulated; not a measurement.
{"formula": "LiGdO2", "space_group": "Pnma", "property": "electronic permittivity and Born charges", "method": {"name": "HSE06 perturbation theory, with the ions held, on the structure from r²SCAN, in its magnetic order", "program": "dft", "known_error": "In our tests of HSE06 on 15 magnetic insulators, beside four in which it gave no value or didn't finish, the electronic permittivity was typically 6% from the measured one, and no crystal's mean error was much over 10%, except in two compounds of Eu, whose values were 20 and 51% too high."}, "notes": ["The indices and the reflectance, at normal incidence, hold well below the gap and above the vibrations, and the polarisability is by Clausius and Mossotti's relation. A single permittivity is a mean over directions, and the single index and the reflectance follow from the mean electronic permittivity. The principal indices are listed lowest first, and the birefringence is their spread.", "Tensors have x along a and y in the plane of a and b, and a Born tensor is that of the atom at its site's listed position, with a row for each direction of the field. An element's sites are numbered in the structure's order.", "The structure's stability wasn't tested in HSE06.", "The remaining notes are on the crystal's structure and ground state.", "The gap in r²SCAN is typically 20 to 30% too narrow, by our tests.", "r²SCAN can choose the wrong magnetic order, or give one to a crystal that really has none."], "values": {"electronic_permittivity": 3.52, "refractive_index": 1.87, "principal_refractive_indices": [1.816, 1.879, 1.928], "birefringence": 0.112, "reflectance_below_the_gap": 0.093, "electronic_polarisability_Å3_per_formula_unit": 5.63, "electronic_permittivity_tensor": [[3.53, 0, 0], [0, 3.72, 0], [0, 0, 3.3]], "born_charges_e": [{"site": "Li", "mean": 1.01, "tensor": [[0.92, 0, -0.01], [0, 0.95, 0], [0.02, 0, 1.16]]}, {"site": "Gd", "mean": 3.78, "tensor": [[3.85, 0, -0.15], [0, 4.17, 0], [-0.35, 0, 3.3]]}, {"site": "O1", "mean": -2.33, "tensor": [[-2.38, 0, 0.02], [0, -2.51, 0], [0.02, 0, -2.1]]}, {"site": "O2", "mean": -2.46, "tensor": [[-2.4, 0, 0.89], [0, -2.62, 0], [0.91, 0, -2.36]]}]}, "structure": {"cell": {"a": 11.358, "b": 3.429, "c": 5.306}, "sites": [["Li", "4c", 0.0646, 0.25, 0.096], ["Gd", "4c", 0.3595, 0.25, 0.045], ["O", "4c", 0.0269, 0.25, 0.7448], ["O", "4c", 0.2019, 0.25, 0.2994]], "relaxed_in": "r²SCAN", "starting_structure": "a calculated one from the Materials Project"}, "ground_state": {"method": "r²SCAN", "program": "dft", "energy_above_hull_meV_per_atom": 0, "magnetic_order": "antiferromagnetic"}, "run_times": {"this_property": ["HSE06 single point (16 atoms, 12 k-points, spin-polarised): 22 s on 16 vCPUs (AMD EPYC).", "HSE06 DFPT permittivity and Born charges with their ground state (16 atoms, 12 k-points, further k-points of its own for the field's response, spin-polarised): 3.5 min on 16 vCPUs (AMD EPYC).", "Together these used 62 vCPU-minutes."]}}